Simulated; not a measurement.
{"formula": "CaGa3CmO7", "space_group": "P2_1", "property": "relaxed structure and formation energy", "method": {"name": "r²SCAN", "program": "dft", "known_error": "On compounds of Pa to Cm in our tests, with or without rVV10, it missed over 50 measured formation enthalpies by 0.07 to 0.08 eV per atom and 147 volumes by 2.2% on average."}, "notes": ["DFT took every step of the relaxation. No distortion of lower symmetry was looked for, except any that an order of spins or orbitals brings, so the crystal may be unstable against one.", "The values with spin–orbit coupling rest on a further run, with no atom moved and the spins started along c. All the others leave it out. With Pa to Cm we haven't tested the coupling's effect on the formation energy against measurement, and it can differ much between functionals and between programs.", "The hull is built from a list of measured and predicted phases of these elements, in the same method. Most of those were relaxed by a learned potential and then loosely by DFT, which in a few left the potential's cell as it was.", "In our tests the cohesive energies of Th to Cm missed by up to 1 eV per atom.", "The density takes Cm's mass number as 247.", "A label such as Ga1 counts that element's sites, in the structure's order.", "Nearly all the compounds of Cm from which the hull is built are copies of like elements' compounds, so a missing competing phase is likelier than usual.", "Curium has no stable isotope, so this crystal is radioactive.", "The gap in r²SCAN is typically 20 to 30% too narrow, by our tests.", "With spin–orbit coupling a gap in r²SCAN is usually too narrow, so it needn't be nearer the real one than the gap without.", "r²SCAN can choose the wrong magnetic order, or give one to a crystal that really has none."], "caution": "Some of these results are doubtful; see the notes after them.", "structure": {"cell": {"a": 5.23, "b": 7.872, "c": 7.9, "beta": 89.32}, "sites": [["Ca", "2a", 0.028, 0, 0.4242], ["Ga", "2a", 0.4707, 0.7977, 0.6029], ["Ga", "2a", 0.4635, 0.5105, 0.891], ["Ga", "2a", 0.5088, 0.1542, 0.761], ["Cm", "2a", 0, 0.3119, 0.0939], ["O", "2a", 0.1925, 0.0164, 0.105], ["O", "2a", 0.1862, 0.2988, 0.3794], ["O", "2a", 0.2953, -0.0121, 0.6826], ["O", "2a", 0.2641, 0.5808, 0.0787], ["O", "2a", 0.3029, 0.3035, 0.8756], ["O", "2a", 0.31, 0.7684, 0.4003], ["O", "2a", 0.2999, 0.6356, 0.7296]], "relaxed_in": "r²SCAN", "before_relaxation": {"source": "a guess, made by putting other elements into another crystal's structure, with its cell estimated from like compounds, by learned potentials and a fit to DFT's volumes", "space_group": "P2_1", "cell": {"a": 5.242, "b": 7.899, "c": 7.919, "beta": 90.27}, "sites": [["Ca", "2a", 0.0138, 0, 0.4203], ["Ga", "2a", 0.4627, 0.807, 0.6049], ["Ga", "2a", 0.4648, 0.5188, 0.8933], ["Ga", "2a", 0.4996, 0.1618, 0.7507], ["Cm", "2a", 0.0142, 0.3223, 0.0949], ["O", "2a", 0.1912, 0.0267, 0.0995], ["O", "2a", 0.1942, 0.3049, 0.3786], ["O", "2a", 0.2822, 0, 0.6681], ["O", "2a", 0.282, 0.5754, 0.0877], ["O", "2a", 0.2932, 0.319, 0.853], ["O", "2a", 0.2943, 0.7603, 0.4063], ["O", "2a", 0.2947, 0.6583, 0.7469]]}}, "values": {"formation_energy_eV_per_atom": -2.61, "energy_above_hull_meV_per_atom": 21, "cohesive_energy_eV_per_atom": 5.47, "band_gap_eV": 3.2, "gap_is_direct": false, "least_direct_gap_eV": 3.36, "density_g_per_cm3": 6.21, "volume_Å3_per_atom": 13.55, "magnetic_order": "antiferromagnetic", "kind_of_order_is_decided_in_this_method": false, "net_moment_μB_per_formula_unit": 0.0, "formation_energy_with_spin_orbit_eV_per_atom": -2.602, "band_gap_with_spin_orbit_eV": 2.7, "dimensions_of_bonding": 3, "is_polar": true, "nearest_neighbours_Å": {"Ga–O": 1.8, "Cm–O": 2.33, "Ca–O": 2.35}, "neighbours": {"Ca": "7 O (6 at 2.35 to 2.66 and 1 at 3.07 Å) [1 more O at 3.33 Å]", "Ga1, Ga2 and Ga3": "4 O at 1.80 to 1.89 Å [GaO₄ tetrahedron, angles 94 to 122°]", "Cm": "8 O at 2.33 to 2.71 Å", "O1": "1 Ga at 1.80 Å, 2 Cm at 2.47 and 2.54 Å and 1 Ca at 2.66 Å", "O2": "1 Ga at 1.80 Å, 1 Cm at 2.47 Å and 2 Ca at 2.48 and 2.52 Å", "O3 and O7": "2 Ga at 1.83 to 1.86 Å (113 to 121° apart), 1 Ca at 2.37 to 2.49 Å and 1 Cm at 2.51 to 2.71 Å", "O4": "2 Ga at 1.84 and 1.89 Å (106° apart) and 2 Cm at 2.53 and 2.67 Å", "O5": "2 Ga at 1.83 and 1.84 Å (110° apart) and 1 Cm at 2.33 Å", "O6": "2 Ga at 1.82 and 1.83 Å (116° apart) and 2 Ca at 2.35 and 3.07 Å"}, "shortest_distances_of_other_pairs_Å": {"Ga–Ga": 2.98, "Ca–Ga": 3.16, "Ga–Cm": 3.29, "Ca–Cm": 3.59}, "lowest_mixture_of_other_formulas": [{"formula": "Ga5Cm3O12", "space_group": "Ia-3d", "share_of_atoms": 0.556, "formation_energy_eV_per_atom": -2.679, "structure_is_by_analogy": true}, {"formula": "Ca3Ga4O9", "space_group": "Cmm2", "share_of_atoms": 0.444, "formation_energy_eV_per_atom": -2.57, "structure_is_from": "the Materials Project"}], "energy_above_that_mixture_meV_per_atom": 21}, "notes_on_the_results": {"notes": ["The lowest orders that were compared lie within 1 meV per magnetic atom of each other, so in this method the crystal would order only below about 10 K, if at all, unless other pairs of spins couple more strongly.", "Through its 7 O, Ca shares a face with 1 Cm, edges with 2 Ca, 2 Ga and 1 Cm, and corners with 7 Ga and 1 Cm. Through its 4 O, Ga1 shares edges with 2 Ca and 1 Cm, and corners with 2 Ca, 3 Ga (Ga–O–Ga 113 to 121°) and 1 Cm. Through its 4 O, Ga2 shares edges with 2 Cm, and corners with 2 Ca, 3 Ga (Ga–O–Ga 106 to 121°) and 2 Cm. Through its 4 O, Ga3 shares corners with 3 Ca, 4 Ga (Ga–O–Ga 106 to 116°) and 4 Cm. Through its 8 O, Cm shares a face with 1 Ca, edges with 1 Ca, 3 Ga and 2 Cm, and corners with 1 Ca and 7 Ga.", "The formation energy is relative to fcc Ca, α-Ga, antiferromagnetic distorted double hcp Cm and O₂ molecules.", "Another structure of this formula, one built by analogy with a form of CaLaGa₃O₇, in space group Cmm2, lies 7 meV per atom above the crystal.", "The relaxed crystal is itself among the listed phases, one built by analogy with a form of CaNdGa₃O₇.", "The magnetic order is undecided, since the lowest states are too close to rank with confidence.", "The gap depends on the order: in r²SCAN and on the same k-points, another state, with a net moment of 7.0 μB per formula unit, has a gap that is 0.13 eV narrower.", "The band gap is indirect, from the zone-boundary point k = (0, 0.5, 0.5) to Γ. The least direct gap lies at Γ. Here k is in the reciprocal axes of the conventional cell."]}, "run_times": {"relaxation_and_ground_state": ["r²SCAN single point, 3 runs (24 atoms, 24 k-points, spin-polarised): from 1.7 min (light settings) to 2.1 min on 4 vCPUs (Intel Xeon), summing to 5.5 min.", "r²SCAN single point, 12 runs (spin-polarised): from 26 s (48 atoms, 12 k-points, light settings) to 3.0 min (24 atoms, 126 k-points) on 16 vCPUs (Intel Xeon), summing to 12 min.", "r²SCAN relaxation (24 atoms, 24 k-points, spin-polarised, 10 steps): 4.8 min on 16 vCPUs (Intel Xeon).", "r²SCAN single point with band energies, 3 runs (24 atoms, spin-polarised): from 57 s (24 k-points, bands at 16 k-points) to 3.3 min (126 k-points, bands at 14 k-points) on 16 vCPUs (Intel Xeon), summing to 7.2 min.", "r²SCAN+SOC single point with band energies, 2 runs (24 atoms, 24 k-points): 4.3 min (bands at 16 k-points) and 27 min (with a search for the band edges over many further k-points) on 16 vCPUs (Intel Xeon).", "Together these used 15 vCPU-hours."]}}